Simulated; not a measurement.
{"material": "amorphous Sc₀.₆Ti₀.₄O₁.₇ on monolayer MoS₂", "family": "amorphous insulators on monolayer channels", "design": {"channel": "MoS2", "host": "Sc", "guest": "Ti", "share": 0.4, "nitrogen": 0}, "what": "one cell of amorphous Sc₀.₆Ti₀.₄O₁.₇", "formula": "Sc24Ti16O68", "method": "Quenched from the melt with the learned potential PET-MAD, which also gave the vibrations, and relaxed with its cell in r²SCAN (our DFT code). The gap with vibrations is from one snapshot, so its difference from the gap at rest is noisy. A gap is at Γ. It passes over one filled level for every 20 anions, and up to as many empty ones that are spread over fewer than ten atoms. The optical permittivity is from r²SCAN in VASP.", "check_against_measurements": {"summary": "This method failed its check, against 20 barriers for holes by photoemission on MoS₂ and WS₂ of one or more layers. A change of insulator was 1.31 eV off (root mean square), where 0.5 was allowed and predicting no change gives 1.28. The values were 1.0 eV off, and the worst, one each of TiO₂ and ZnO, 2.5 eV. Three changes of channel on silica were 0.95 eV off, against 0.57. Six conduction edges by internal photoemission were from 0.4 eV too low to 1.4 eV too high. These figures are from before hydrogen was tethered to the anions in the melt. The channel's gap, which the barrier for electrons subtracts, is unchecked, as are the density, the permittivity and the bonds.", "properties": {}}, "caveats": ["By our own rule, a cell is partly crystallised if its cations' strongest Bragg peak is over half a perfect crystal's. Glassy ones have 0.15 to 0.4 of it, and some lie between.", "The hybrid's gaps of these glasses can miss those of real films by about 2 eV either way. Silica's is 9.9 eV against a measured 8.9 (Afanas'ev and Stesmans, 2000)."], "quench_ps": 14.4, "partly_crystallised": false, "density_g_cm3": 3.449, "optical_permittivity_zz": 4.27, "gap_ev": {"r2scan": 3.737, "hse06": 4.985, "dielectric_dependent_pbe0": 5.6, "dielectric_dependent_pbe0_with_vibrations": 5.269}, "cations": {"Sc": {"anions_around": 5.958, "median_bond_angstrom": 2.12}, "Ti": {"anions_around": 5.062, "median_bond_angstrom": 1.907}}, "largest_force_left_ev_angstrom": 0.042, "structure_from_learned_potential": {"lattice_angstrom": [[11.221, 0.0, 0.0], [0.0, 11.221, 0.0], [0.0, 0.0, 11.221]], "sites_fractional": [["O", 0.1659, 0.4732, 0.597], ["Sc", 0.6497, 0.6123, 0.8622], ["O", 0.7347, 0.5689, 0.4845], ["O", 0.0964, 0.9716, 0.0252], ["Sc", 0.4684, 0.0172, 0.7003], ["Sc", 0.2505, 0.4983, 0.7656], ["O", 0.6584, 0.9963, 0.7241], ["O", 0.7717, 0.8007, 0.6255], ["Sc", 0.2693, 0.2526, 0.2281], ["O", 0.0776, 0.5875, 0.816], ["O", 0.4558, 0.2227, 0.278], ["Ti", 0.4239, 0.7216, 0.7567], ["Sc", 0.6707, 0.9275, 0.5355], ["O", 0.0959, 0.2098, 0.0953], ["O", 0.5109, 0.3285, 0.8754], ["O", 0.2747, 0.8251, 0.0474], ["Sc", 0.4894, 0.3984, 0.333], ["Sc", 0.9344, 0.4762, 0.8531], ["O", 0.4016, 0.1246, 0.8401], ["O", 0.7331, 0.921, 0.9672], ["O", 0.2786, 0.2572, 0.5434], ["O", 0.3635, 0.88, 0.7861], ["O", 0.1739, 0.6131, 0.411], ["O", 0.4053, 0.0197, 0.0438], ["O", 0.9023, 0.4454, 0.3235], ["Sc", 0.0053, 0.0264, 0.8511], ["Ti", 0.9302, 0.8692, 0.5965], ["O", 0.8299, 0.9323, 0.2194], ["O", 0.8168, 0.2563, 0.4819], ["O", 0.5991, 0.7744, 0.8168], ["O", 0.5224, 0.1785, 0.6338], ["O", 0.0015, 0.7385, 0.9942], ["O", 0.2675, 0.4531, 0.9367], ["Sc", 0.4535, 0.7884, 0.4458], ["Ti", 0.7265, 0.8814, 0.8117], ["Ti", 0.9315, 0.9466, 0.3435], ["O", 0.6276, 0.822, 0.3956], ["O", 0.2415, 0.074, 0.2231], ["O", 0.5365, 0.7519, 0.151], ["O", 0.7367, 0.2557, 0.6895], ["Ti", 0.098, 0.0593, 0.169], ["O", 0.1207, 0.3005, 0.3233], ["Sc", 0.4029, 0.8775, 0.1669], ["Ti", 0.1873, 0.3627, 0.4722], ["O", 0.616, 0.5336, 0.0202], ["O", 0.0704, 0.888, 0.233], ["O", 0.8401, 0.6392, 0.833], ["O", 0.349, 0.2686, 0.0548], ["Ti", 0.5849, 0.5886, 0.1635], ["Sc", 0.1928, 0.2834, 0.9392], ["O", 0.4947, 0.9189, 0.5615], ["Ti", 0.5303, 0.0799, 0.3135], ["Sc", 0.3973, 0.2854, 0.7001], ["Sc", 0.1451, 0.6452, 0.5805], ["O", 0.738, 0.6554, 0.2264], ["O", 0.628, 0.158, 0.9896], ["Sc", 0.8131, 0.6109, 0.6396], ["Ti", 0.7716, 0.5285, 0.333], ["O", 0.811, 0.3617, 0.9394], ["Sc", 0.4326, 0.4547, 0.983], ["O", 0.6117, 0.0065, 0.1915], ["O", 0.9008, 0.8855, 0.7867], ["Ti", 0.9016, 0.2849, 0.6278], ["Ti", 0.0064, 0.7334, 0.8333], ["O", 0.4323, 0.5104, 0.1639], ["O", 0.8562, 0.2315, 0.1719], ["O", 0.308, 0.4039, 0.3432], ["Ti", 0.4603, 0.1612, 0.9831], ["Sc", 0.5418, 0.5299, 0.5696], ["O", 0.2264, 0.307, 0.7626], ["O", 0.1632, 0.1061, 0.8527], ["Sc", 0.7525, 0.0549, 0.0792], ["O", 0.9984, 0.0891, 0.3125], ["O", 0.5765, 0.3615, 0.4871], ["O", 0.3355, 0.7657, 0.3028], ["Sc", 0.2666, 0.9661, 0.9263], ["Sc", 0.3044, 0.5839, 0.288], ["Ti", 0.2136, 0.9009, 0.6666], ["Sc", 0.1589, 0.7819, 0.3557], ["Sc", 0.944, 0.2709, 0.3421], ["Sc", 0.68, 0.2744, 0.8597], ["O", 0.9847, 0.7122, 0.6419], ["O", 0.4667, 0.579, 0.3971], ["O", 0.4083, 0.4536, 0.6661], ["O", 0.1577, 0.6744, 0.1914], ["Sc", 0.6812, 0.8291, 0.232], ["O", 0.062, 0.9755, 0.6372], ["O", 0.4832, 0.6953, 0.6086], ["Ti", 0.6538, 0.2315, 0.5436], ["O", 0.6355, 0.0969, 0.441], ["O", 0.1301, 0.8556, 0.8183], ["O", 0.0354, 0.3675, 0.9503], ["O", 0.8479, 0.9752, 0.4887], ["Sc", 0.1471, 0.1698, 0.6619], ["O", 0.8899, 0.1198, 0.9644], ["O", 0.6628, 0.5353, 0.7082], ["O", 0.2298, 0.8154, 0.529], ["O", 0.645, 0.4523, 0.258], ["Ti", 0.9261, 0.2635, 0.0315], ["O", 0.9965, 0.8213, 0.4414], ["O", 0.9048, 0.4422, 0.6797], ["Ti", 0.1179, 0.7933, 0.0936], ["O", 0.2706, 0.6749, 0.7126], ["O", 0.4525, 0.5999, 0.8615], ["O", 0.9698, 0.1799, 0.7321], ["O", 0.2838, 0.0419, 0.6425], ["O", 0.0439, 0.2739, 0.5334], ["O", 0.4286, 0.9635, 0.3316]]}, "structure_after_r2scan": {"lattice_angstrom": [[11.205, 0.097, 0.026], [0.097, 11.266, -0.052], [0.026, -0.052, 11.185]], "sites_fractional": [["O", 0.1664, 0.4768, 0.5912], ["Sc", 0.6469, 0.6175, 0.8646], ["O", 0.7225, 0.5744, 0.489], ["O", 0.1009, 0.9745, 0.0224], ["Sc", 0.4686, 0.0169, 0.7004], ["Sc", 0.2423, 0.501, 0.7647], ["O", 0.6588, 0.9938, 0.718], ["O", 0.7715, 0.7996, 0.6254], ["Sc", 0.2689, 0.25, 0.2276], ["O", 0.073, 0.5881, 0.8162], ["O", 0.4571, 0.2183, 0.2741], ["Ti", 0.4208, 0.7218, 0.7577], ["Sc", 0.6685, 0.9229, 0.53], ["O", 0.1015, 0.2131, 0.095], ["O", 0.5065, 0.3265, 0.8763], ["O", 0.2808, 0.8295, 0.0443], ["Sc", 0.4898, 0.3935, 0.334], ["Sc", 0.9309, 0.4815, 0.8586], ["O", 0.3969, 0.1231, 0.8432], ["O", 0.7374, 0.9093, 0.957], ["O", 0.2802, 0.255, 0.5466], ["O", 0.363, 0.8809, 0.7842], ["O", 0.1759, 0.6193, 0.4026], ["O", 0.4045, 0.0227, 0.0462], ["O", 0.9088, 0.4543, 0.3586], ["Sc", 0.0022, 0.0291, 0.8594], ["Ti", 0.9337, 0.8702, 0.5923], ["O", 0.8278, 0.9246, 0.2162], ["O", 0.8162, 0.2497, 0.488], ["O", 0.5955, 0.7769, 0.8086], ["O", 0.5206, 0.1775, 0.6378], ["O", 0.0024, 0.748, 0.9899], ["O", 0.2668, 0.456, 0.9351], ["Sc", 0.4461, 0.7882, 0.4491], ["Ti", 0.7275, 0.874, 0.7968], ["Ti", 0.9313, 0.9457, 0.3376], ["O", 0.6216, 0.8164, 0.3936], ["O", 0.2361, 0.075, 0.2276], ["O", 0.5461, 0.7421, 0.1444], ["O", 0.7328, 0.2563, 0.6935], ["Ti", 0.0955, 0.0636, 0.1666], ["O", 0.1219, 0.2933, 0.3289], ["Sc", 0.4133, 0.8741, 0.1628], ["Ti", 0.189, 0.3588, 0.4737], ["O", 0.6226, 0.5234, 0.0165], ["O", 0.0721, 0.8909, 0.2281], ["O", 0.8361, 0.6467, 0.8322], ["O", 0.3474, 0.2712, 0.0553], ["Ti", 0.5933, 0.5787, 0.1615], ["Sc", 0.1921, 0.2882, 0.9413], ["O", 0.4925, 0.9203, 0.5596], ["Ti", 0.5279, 0.074, 0.3111], ["Sc", 0.3976, 0.2882, 0.7064], ["Sc", 0.1478, 0.6482, 0.5716], ["O", 0.7449, 0.6462, 0.2289], ["O", 0.6276, 0.1542, 0.9878], ["Sc", 0.8118, 0.6095, 0.6413], ["Ti", 0.7712, 0.526, 0.3427], ["O", 0.8121, 0.36, 0.9383], ["Sc", 0.4315, 0.4583, 0.9816], ["O", 0.6053, 0.9916, 0.1872], ["O", 0.9043, 0.8899, 0.7786], ["Ti", 0.8981, 0.2838, 0.6343], ["Ti", 0.0074, 0.7385, 0.8293], ["O", 0.4394, 0.5067, 0.1637], ["O", 0.8711, 0.2774, 0.1826], ["O", 0.3066, 0.4013, 0.3402], ["Ti", 0.4585, 0.1618, 0.9852], ["Sc", 0.5397, 0.5289, 0.5721], ["O", 0.2225, 0.3097, 0.7635], ["O", 0.1588, 0.1091, 0.8521], ["Sc", 0.7457, 0.0361, 0.0684], ["O", 0.9853, 0.0916, 0.3033], ["O", 0.5761, 0.3577, 0.4898], ["O", 0.3437, 0.7626, 0.2965], ["Sc", 0.2695, 0.9713, 0.9244], ["Sc", 0.3081, 0.5818, 0.2854], ["Ti", 0.2144, 0.9016, 0.6626], ["Sc", 0.1658, 0.7871, 0.3481], ["Sc", 0.9462, 0.2768, 0.3523], ["Sc", 0.6779, 0.2766, 0.8638], ["O", 0.9863, 0.7125, 0.6374], ["O", 0.461, 0.5707, 0.4011], ["O", 0.4069, 0.4554, 0.6724], ["O", 0.1636, 0.6786, 0.1838], ["Sc", 0.6847, 0.8176, 0.2332], ["O", 0.0635, 0.9737, 0.6284], ["O", 0.4802, 0.6951, 0.6086], ["Ti", 0.6521, 0.227, 0.5457], ["O", 0.6318, 0.0931, 0.4402], ["O", 0.1305, 0.8581, 0.8146], ["O", 0.0348, 0.3746, 0.9558], ["O", 0.8452, 0.9692, 0.4836], ["Sc", 0.1463, 0.1709, 0.6666], ["O", 0.8919, 0.117, 0.9866], ["O", 0.6614, 0.5366, 0.712], ["O", 0.2416, 0.8158, 0.5228], ["O", 0.6484, 0.4476, 0.2635], ["Ti", 0.9271, 0.2721, 0.0372], ["O", 0.0045, 0.8251, 0.4374], ["O", 0.9009, 0.4415, 0.6859], ["Ti", 0.1229, 0.7972, 0.0881], ["O", 0.2673, 0.6756, 0.7117], ["O", 0.4534, 0.606, 0.8682], ["O", 0.9657, 0.1773, 0.7375], ["O", 0.2826, 0.0421, 0.645], ["O", 0.0432, 0.276, 0.5411], ["O", 0.4219, 0.9645, 0.3292]]}, "run_times": ["r²SCAN and HSE06 on the channel in our DFT code, 2 runs (3 to 12 atoms): 8 to 30 s each on 16 vCPUs (AMD EPYC, Intel Xeon).", "melt, quench and vibrations of the glass with PET-MAD, 6 runs (108 atoms): 1,281 to 2,616 s each on 4 vCPUs (AMD EPYC, Intel Xeon).", "r²SCAN relaxation of the glass in our DFT code, 6 runs (108 atoms): 129 to 663 s each on 16 vCPUs (AMD EPYC, Intel Xeon).", "levels of the glass in our DFT code, once with HSE06 and twice with dielectric-dependent PBE0, 6 runs (108 atoms): 391 to 522 s each on 16 vCPUs (AMD EPYC, Intel Xeon).", "melt and quench of the film with PET-MAD, 16 runs (128 atoms): 1,856 to 2,106 s each on 4 vCPUs (AMD EPYC).", "relaxation of the sheet on the film with PET-MAD and D3, 16 runs (164 atoms): 491 to 1,086 s each on 4 vCPUs (AMD EPYC).", "r²SCAN+rVV10 relaxation of the stack in our DFT code, 16 runs (164 atoms): 78 to 210 s each on 16 vCPUs (AMD EPYC, Intel Xeon)."]}